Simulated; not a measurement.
{"subject": "A step of wet etching: the Si–C bond of Si(OH)₃–CH₂SiH₃, attacked in water by H₃O⁺ (hydrolysis), with 1 further water molecule", "context": "The cluster is a free molecule that stands for one site of SiC or SiCO, with no lattice to hold it. The etchant is met in acid baths. Clusters and etchants are crossed systematically, so this needn't be a workable etch, and one step's rate isn't a film's etch rate.", "cluster_smiles": "O[Si:1](O)(O)[CH2:2][SiH3]", "etchant_smiles": "[OH3+:3]", "numbered_atoms": "1 is the centre, 2 leaves it, and 3 or an atom like it attacks. Protons on N, O, S and halogens are free to move, so the names are of the starting forms.", "total_charge": 1, "method": {"search": "A learned potential (OrbMol-v2), with a correction for the solvent that we fitted to DFT, searched at random for the complexes, intermediates and saddles, with protons passing directly or by way of the other molecules. It kept only paths on which the named etchant breaks the named bond, though a water may bind the centre too, and which leave the cluster's other bonds whole. So an attack by another of the molecules, on another bond or on a capping group may be faster. Most of that search ran on a quicker network that we taught to copy the potential, which then refined the lowest. All structures are closed shells, so no path by way of radicals, or of the solid's own electrons and holes, was searched.", "structures_and_vibrations": "B3LYP-D4 in PySCF, in a C-PCM continuum of water with SMD's radii (but at least 2 Å for metals), then converged the lowest candidates, followed each saddle downhill to both its ends by relaxations in short steps, and gave the vibrations, by differences of its forces. Its basis is def2-SVP on H to F, and def2-TZVP on heavier atoms without the main groups' f functions, with diffuse functions on N, chalcogens and halogens. Every structure, vibration and energy here is from DFT or beyond. ", "energies": "Final energies are single points by PySCF, in the def2-TZVPD basis with density fitting, in SMD's continuum of water at 25 °C, with SMD18's radii for Br and I and at least 2 Å for each metal. Elements past Kr have def2's scalar-relativistic core potentials, and there is no other relativity, no spin–orbit coupling and no counterpoise correction. The second continuum is C-PCM, with 1.2 times the van der Waals radii (1.32 Å for H, and at least 2.4 Å for metals) and no surface tensions. The values in a vacuum are on the same structures. There most ions with two or more negative charges don't bind their last electrons, which only the basis holds in. CCSD(T) is a composite estimate of its basis limit in a vacuum, with ωB97M-V's solvation energy added: Hartree–Fock in quadruple zeta, MP2's correlation extrapolated from triple and quadruple zeta (both by PySCF), and Psi4's DLPNO-CCSD(T) less its local MP2 in triple zeta, with its normal cut-offs, but for a tight one on pairs and looser ones on triples. The bases are jun-cc-pV(n+d)Z for H, B to F and Al to Cl, cc-pwCVnZ for the d block, and aug-cc-pwCVnZ less its highest diffuse shell for the heavier p block, with core potentials from Cu on. The d block's outer cores and the heavier p block's d shells are correlated, and other cores are frozen. On 14 small reactions of ours, the local approximation was 0.014 eV (0.6% of their mean size) from canonical CCSD(T) on average, and at most 0.04 eV (3%), and bound every complex a little too weakly.", "charges_and_bond_orders": "Charges, Wiberg's bond orders (both in intrinsic atomic orbitals) and frontier levels are ωB97M-V's in SMD. Atoms are numbered by their lines in that point's own structure, and angles are in degrees.", "free_energies": "A free energy adds to each method's energy the zero-point and thermal terms of a rigid rotor and harmonic oscillator, with Grimme's free-rotor entropy for soft modes, at 1 mol/L. Each state is the lowest arrangement that was found for it, with no symmetry number or entropy of conformers, so values are for one bond. Changes of conformer and of hydrogen bonds, the moves of protons away from an intermediate's centre or within the reactants' and products' complexes, and a metal's uptake of water are all taken to be fast.", "barriers_and_rates": "The barrier is the largest rise in free energy along the path, from the separate reactants, their complex, or any intermediate that is reached before that rise's top. B3LYP-D4, with estimated thermal terms, judges which minima off the path are so reached. But where such a minimum seemed deep enough to raise the barrier, and its way in lay within about 30 kJ/mol of that top, ωB97M-V at 25 °C settles it for all methods. Every method's barrier is along the path that is lowest by ωB97M-V, which needn't be its own lowest. Rates are Eyring's, with no tunnelling or recrossing. The continuum is that of pure water at 25 °C at every temperature, which is a rough stand-in for a hot or concentrated bath, and its own entropy is counted in the energy. Bringing molecules together costs a gas's entropy here, so a barrier from the separate reactants probably grows too fast with temperature, by roughly 15 kJ/mol in 100 K, and these rates give no reliable activation energy."}, "known_errors": "These calculations missed their check against measurements, in every method. On 31 measured rates of molecules in water, ωB97M-V's barriers are 13 kJ/mol (17%) off on average, which is over a hundredfold in rate. It orders 49 of 53 clearly different pairs of molecules' rates rightly, but its differences are about as far off as the measured ones are large. Against 19 etch rates of Si, Ge and their compounds, each taken as one site's barrier, it's 27 kJ/mol (30%) off, and orders only 16 of 21 clear pairs rightly, so it doesn't predict selectivities. Its 22 activation energies are 30 kJ/mol (51%) too low on average. No molecule tested an oxidation, fluoride's attack on Si, or any bond of Si or Ge but Si–O, and nothing tested HfO₂, ZrO₂, a low-k film or any III–V compound but AlN. The continuum alone hydrates a small ion too weakly, so with few waters the separate reactants lie too high, by tens of kJ/mol where there are none, and the levels above them are too low. The barrier can still be much higher, with so little water to carry a proton or hydrate the group that leaves. Water's own path also runs in such a bath, so a barrier above water's doesn't mean that this etchant slows the step. In our own tests, three new searches in place of the one, with an earlier and less thorough way of following them up, moved 102 barriers by 4 kJ/mol (6%) on average, 13 of them by over 10, and by at most 26. Converging and vibrating the structures again in a triple-zeta basis on every atom moved 21 smaller cases' barriers by 1.2 kJ/mol (1.4%) on average, and by at most 4. The forces leave out the grid's response. Adding it, on a finer grid, moved 34 structures' free energies by 0.3 kJ/mol on average (0.4% of a typical barrier), and by at most 3.", "separate_reactants": {"about": "The zero of every level is the cluster alone at 1 mol/L, and the etchant together with its waters at 1 mol/L, each in the continuum.", "cluster": {"centre": "Si2", "centre's_charge": 1.86, "centre's_neighbours": [{"atoms": "Si2–C5", "group": "CH₂(Si), which leaves", "length_ang": 1.842, "bond_order": 0.78, "charge": -1.14}, {"atoms": "Si2–O1", "group": "OH", "length_ang": 1.65, "bond_order": 0.75, "charge": -0.92, "hydrogen_bonds_accepted": 0, "angle_from_the_leaving_atom": 107}, {"atoms": "Si2–O3", "group": "OH", "length_ang": 1.645, "bond_order": 0.75, "charge": -0.92, "hydrogen_bonds_accepted": 0, "angle_from_the_leaving_atom": 108}, {"atoms": "Si2–O4", "group": "OH", "length_ang": 1.652, "bond_order": 0.75, "charge": -0.91, "hydrogen_bonds_accepted": 0, "angle_from_the_leaving_atom": 115}], "highest_filled_eV": -10.857, "lowest_empty_eV": 0.716}, "etchant_with_its_waters": {"molecules": "H₃O⁺ + H₂O", "highest_filled_eV": -13.067}}, "mechanism": "dissociative: the bond breaks before the new group binds", "lowest_path_found": [{"point": "the reactants' complex", "molecules": "Si₂CH₈O₃ + H₃O⁺ + H₂O", "free_energy_at_25_C_kJ_per_mol": {"ωB97M-V": 23.1, "PBE0-D3(BJ)": 17.0, "r²SCAN-D4": 19.2, "LC-ωPBE-D3(BJ)": 23.6, "CCSD(T)": 22.3, "ωB97M-V in C-PCM": 16.3}, "energy_without_thermal_terms_by_ωB97M-V_kJ_per_mol": -36.2, "centre": "Si2", "centre's_charge": 1.87, "centre's_neighbours": [{"atoms": "Si2–C5", "group": "CH₂(Si), which leaves", "length_ang": 1.838, "bond_order": 0.79, "charge": -1.15}, {"atoms": "Si2–O1", "group": "OH", "length_ang": 1.639, "bond_order": 0.77, "charge": -0.9, "hydrogen_bonds_accepted": 0, "angle_from_the_leaving_atom": 107}, {"atoms": "Si2–O3", "group": "OH", "length_ang": 1.663, "bond_order": 0.7, "charge": -0.85, "hydrogen_bonds_accepted": 1, "angle_from_the_leaving_atom": 113}, {"atoms": "Si2–O4", "group": "OH", "length_ang": 1.653, "bond_order": 0.72, "charge": -0.87, "hydrogen_bonds_accepted": 1, "angle_from_the_leaving_atom": 113}]}, {"point": "saddle 1", "what": "Between the two ends of its descents, H21 moves from O8 to C5.", "unstable_mode_per_cm": "1262i", "that_mode_mostly_changes": ["O8–H21", "C5–H21"], "free_energy_at_25_C_kJ_per_mol": {"ωB97M-V": 152.0, "PBE0-D3(BJ)": 143.2, "r²SCAN-D4": 139.7, "LC-ωPBE-D3(BJ)": 151.2, "CCSD(T)": 156.6, "ωB97M-V in C-PCM": 143.1}, "energy_without_thermal_terms_by_ωB97M-V_kJ_per_mol": 100.4, "centre": "Si2", "centre's_charge": 1.92, "centre's_neighbours": [{"atoms": "Si2–C5", "group": "CH₃(Si), which leaves", "length_ang": 1.92, "bond_order": 0.56, "charge": -1.15}, {"atoms": "Si2–O1", "group": "OH", "length_ang": 1.616, "bond_order": 0.81, "charge": -0.92, "hydrogen_bonds_accepted": 0, "angle_from_the_leaving_atom": 111}, {"atoms": "Si2–O3", "group": "OH", "length_ang": 1.628, "bond_order": 0.78, "charge": -0.9, "hydrogen_bonds_accepted": 0, "angle_from_the_leaving_atom": 107}, {"atoms": "Si2–O4", "group": "OH", "length_ang": 1.628, "bond_order": 0.77, "charge": -0.91, "hydrogen_bonds_accepted": 0, "angle_from_the_leaving_atom": 110}], "other_changing_bonds": [{"atoms": "C5–H21", "length_ang": 1.377, "bond_order": 0.42}, {"atoms": "O8–H21", "length_ang": 1.287, "bond_order": 0.36}]}, {"point": "intermediate 1", "what": "an intermediate with the bond whole", "molecules": "Si₂CH₉O₃⁺ + 2 H₂O", "free_energy_at_25_C_kJ_per_mol": {"ωB97M-V": 122.4, "PBE0-D3(BJ)": 118.8, "r²SCAN-D4": 115.3, "LC-ωPBE-D3(BJ)": 127.9, "CCSD(T)": 124.6, "ωB97M-V in C-PCM": 109.7}, "energy_without_thermal_terms_by_ωB97M-V_kJ_per_mol": 69.2, "centre": "Si2", "centre's_charge": 1.97, "centre's_neighbours": [{"atoms": "Si2–C5", "group": "CH₃(Si), which leaves", "length_ang": 2.109, "bond_order": 0.32, "charge": -1.01}, {"atoms": "Si2–O1", "group": "OH", "length_ang": 1.607, "bond_order": 0.83, "charge": -0.88, "hydrogen_bonds_accepted": 0, "angle_from_the_leaving_atom": 104}, {"atoms": "Si2–O3", "group": "OH", "length_ang": 1.598, "bond_order": 0.86, "charge": -0.91, "hydrogen_bonds_accepted": 0, "angle_from_the_leaving_atom": 104}, {"atoms": "Si2–O4", "group": "OH", "length_ang": 1.595, "bond_order": 0.87, "charge": -0.92, "hydrogen_bonds_accepted": 0, "angle_from_the_leaving_atom": 104}]}, {"point": "held point 1", "what": "No lower saddle was found for this part, in which Si2–C5 breaks. In its place this is the structure relaxed with Si2–C5 held apart, from which DFT falls to the bonded side when it's let go.", "force_left_on_that_bond_eV_per_ang": 0.09, "free_energy_at_25_C_kJ_per_mol": {"ωB97M-V": 141.6, "PBE0-D3(BJ)": 140.6, "r²SCAN-D4": 133.6, "LC-ωPBE-D3(BJ)": 151.8, "CCSD(T)": 143.6, "ωB97M-V in C-PCM": 128.0}, "energy_without_thermal_terms_by_ωB97M-V_kJ_per_mol": 98.3, "centre": "Si2", "centre's_charge": 2.02, "centre's_neighbours": [{"atoms": "Si2–C5", "group": "CH₃(Si), which leaves", "length_ang": 3.467, "bond_order": 0, "charge": -0.89}, {"atoms": "Si2–O1", "group": "OH", "length_ang": 1.579, "bond_order": 0.93, "charge": -0.85, "hydrogen_bonds_accepted": 0, "angle_from_the_leaving_atom": 110}, {"atoms": "Si2–O3", "group": "OH", "length_ang": 1.569, "bond_order": 0.96, "charge": -0.88, "hydrogen_bonds_accepted": 0, "angle_from_the_leaving_atom": 82}, {"atoms": "Si2–O4", "group": "OH", "length_ang": 1.559, "bond_order": 1.02, "charge": -0.9, "hydrogen_bonds_accepted": 0, "angle_from_the_leaving_atom": 81}]}, {"point": "intermediate 2", "what": "an intermediate with the bond broken and nothing in its place", "molecules": "SiH₃O₃⁺ + SiCH₆ + 2 H₂O", "free_energy_at_25_C_kJ_per_mol": {"ωB97M-V": 101.2, "PBE0-D3(BJ)": 95.5, "r²SCAN-D4": 89.2, "LC-ωPBE-D3(BJ)": 108.9, "CCSD(T)": 100.9, "ωB97M-V in C-PCM": 88.0}, "energy_without_thermal_terms_by_ωB97M-V_kJ_per_mol": 48.3, "centre": "Si2", "centre's_charge": 1.93, "centre's_neighbours": [{"atoms": "Si2–C5", "group": "CH₃(Si), which leaves", "length_ang": 3.661, "bond_order": 0, "charge": -0.89}, {"atoms": "Si2–O1", "group": "OH", "length_ang": 1.6, "bond_order": 0.85, "charge": -0.88, "hydrogen_bonds_accepted": 0, "angle_from_the_leaving_atom": 143}, {"atoms": "Si2–O3", "group": "OH", "length_ang": 1.589, "bond_order": 0.88, "charge": -0.9, "hydrogen_bonds_accepted": 0, "angle_from_the_leaving_atom": 79}, {"atoms": "Si2–O4", "group": "OH", "length_ang": 1.586, "bond_order": 0.89, "charge": -0.92, "hydrogen_bonds_accepted": 0, "angle_from_the_leaving_atom": 81}]}, {"point": "held point 2", "what": "No lower saddle was found for this part, in which Si2–O7 forms. In its place this is the structure relaxed with Si2–O7 held apart, from which DFT falls to the bonded side when it's let go.", "force_left_on_that_bond_eV_per_ang": 0.01, "free_energy_at_25_C_kJ_per_mol": {"ωB97M-V": 117.8, "PBE0-D3(BJ)": 115.8, "r²SCAN-D4": 108.5, "LC-ωPBE-D3(BJ)": 125.8, "CCSD(T)": 118.2, "ωB97M-V in C-PCM": 98.3}, "energy_without_thermal_terms_by_ωB97M-V_kJ_per_mol": 73.2, "centre": "Si2", "centre's_charge": 1.92, "centre's_neighbours": [{"atoms": "Si2–C5", "group": "CH₃(Si), which leaves", "length_ang": 3.646, "bond_order": 0, "charge": -0.9}, {"atoms": "Si2–O1", "group": "OH", "length_ang": 1.602, "bond_order": 0.84, "charge": -0.88, "hydrogen_bonds_accepted": 0, "angle_from_the_leaving_atom": 144}, {"atoms": "Si2–O3", "group": "OH", "length_ang": 1.601, "bond_order": 0.83, "charge": -0.89, "hydrogen_bonds_accepted": 0, "angle_from_the_leaving_atom": 79}, {"atoms": "Si2–O4", "group": "OH", "length_ang": 1.579, "bond_order": 0.9, "charge": -0.92, "hydrogen_bonds_accepted": 0, "angle_from_the_leaving_atom": 75}, {"atoms": "Si2–O7", "group": "OH₂", "length_ang": 3.37, "bond_order": 0, "charge": -0.76, "hydrogen_bonds_accepted": 1, "angle_from_the_leaving_atom": 130}]}, {"point": "the products' complex", "molecules": "SiH₄O₄ + SiCH₆ + H₃O⁺", "free_energy_at_25_C_kJ_per_mol": {"ωB97M-V": -32.9, "PBE0-D3(BJ)": -28.2, "r²SCAN-D4": -33.4, "LC-ωPBE-D3(BJ)": -28.2, "CCSD(T)": -33.9, "ωB97M-V in C-PCM": -30.5}, "energy_without_thermal_terms_by_ωB97M-V_kJ_per_mol": -85.6, "centre": "Si2", "centre's_charge": 1.97, "centre's_neighbours": [{"atoms": "Si2–C5", "group": "CH₃(Si), which leaves", "length_ang": 4.373, "bond_order": 0, "charge": -0.88}, {"atoms": "Si2–O1", "group": "OH", "length_ang": 1.626, "bond_order": 0.78, "charge": -0.91, "hydrogen_bonds_accepted": 0}, {"atoms": "Si2–O3", "group": "OH", "length_ang": 1.624, "bond_order": 0.78, "charge": -0.9, "hydrogen_bonds_accepted": 0}, {"atoms": "Si2–O4", "group": "OH", "length_ang": 1.661, "bond_order": 0.66, "charge": -0.83, "hydrogen_bonds_accepted": 1}, {"atoms": "Si2–O8", "group": "OH", "length_ang": 1.626, "bond_order": 0.77, "charge": -0.91, "hydrogen_bonds_accepted": 0}], "imaginary_modes_counted_as_real_per_cm": ["14i"]}], "barrier": {"at_25_C_kJ_per_mol": {"ωB97M-V": 152.0, "PBE0-D3(BJ)": 143.2, "r²SCAN-D4": 139.7, "LC-ωPBE-D3(BJ)": 151.8, "CCSD(T)": 156.6, "ωB97M-V in C-PCM": 143.1}, "range_over_the_methods_kJ_per_mol": 16.9, "that_range_as_percent_of_ωB97M-V's_barrier": 11, "by_ωB97M-V_it_runs": "from the separate reactants to saddle 1", "its_parts_by_ωB97M-V_kJ_per_mol": {"energy_in_a_vacuum": 4.5, "the_continuum": 95.9, "zero_point_energy": 5.6, "thermal_enthalpy": -1.5, "minus_T_times_entropy": 47.5}, "the_same_rise_by_the_structures'_B3LYP-D4_kJ_per_mol": 151.4}, "rates": [{"celsius": 25, "barrier_by_ωB97M-V_kJ_per_mol": 152.0, "log10_of_the_rate_per_second_with_1_mol_per_L_of_etchant": {"ωB97M-V": -13.8, "PBE0-D3(BJ)": -12.3, "r²SCAN-D4": -11.7, "LC-ωPBE-D3(BJ)": -13.8, "CCSD(T)": -14.6, "ωB97M-V in C-PCM": -12.3}, "log10_of_the_dilute_rate_constant_from_the_separate_reactants_by_ωB97M-V_L_per_mol_s": -13.8}, {"celsius": 80, "barrier_by_ωB97M-V_kJ_per_mol": 160.9, "log10_of_the_rate_per_second_with_1_mol_per_L_of_etchant": {"ωB97M-V": -10.9, "PBE0-D3(BJ)": -9.6, "r²SCAN-D4": -9.1, "LC-ωPBE-D3(BJ)": -10.8, "CCSD(T)": -11.6, "ωB97M-V in C-PCM": -9.6}}, {"celsius": 160, "barrier_by_ωB97M-V_kJ_per_mol": 173.6, "log10_of_the_rate_per_second_with_1_mol_per_L_of_etchant": {"ωB97M-V": -8.0, "PBE0-D3(BJ)": -6.9, "r²SCAN-D4": -6.5, "LC-ωPBE-D3(BJ)": -7.9, "CCSD(T)": -8.5, "ωB97M-V in C-PCM": -6.9}}], "another_path": {"points": ["the reactants' complex", "saddle 1", "intermediate 1", {"point": "saddle 2", "what": "Between the two ends of its descents, Si2–O7 forms, Si2–C5 breaks and H19 moves from O7 to O8.", "unstable_mode_per_cm": "101i", "that_mode_mostly_changes": ["Si2–O7"], "free_energy_at_25_C_kJ_per_mol": {"ωB97M-V": 134.2, "PBE0-D3(BJ)": 138.0, "r²SCAN-D4": 132.8, "LC-ωPBE-D3(BJ)": 142.5, "CCSD(T)": 138.0, "ωB97M-V in C-PCM": 120.0}, "energy_without_thermal_terms_by_ωB97M-V_kJ_per_mol": 81.1, "centre": "Si2", "centre's_charge": 1.95, "centre's_neighbours": [{"atoms": "Si2–C5", "group": "CH₃(Si), which leaves", "length_ang": 2.073, "bond_order": 0.36, "charge": -1.01}, {"atoms": "Si2–O1", "group": "OH", "length_ang": 1.616, "bond_order": 0.8, "charge": -0.89, "hydrogen_bonds_accepted": 0, "angle_from_the_leaving_atom": 103}, {"atoms": "Si2–O3", "group": "OH", "length_ang": 1.62, "bond_order": 0.8, "charge": -0.9, "hydrogen_bonds_accepted": 0, "angle_from_the_leaving_atom": 97}, {"atoms": "Si2–O4", "group": "OH", "length_ang": 1.598, "bond_order": 0.85, "charge": -0.91, "hydrogen_bonds_accepted": 0, "angle_from_the_leaving_atom": 99}, {"atoms": "Si2–O7", "group": "OH₂", "length_ang": 2.773, "bond_order": 0.09, "charge": -0.78, "hydrogen_bonds_accepted": 0, "angle_from_the_leaving_atom": 169}]}, "the products' complex"], "barrier_at_25_C_kJ_per_mol": {"ωB97M-V": 152.0, "PBE0-D3(BJ)": 143.2, "r²SCAN-D4": 139.7, "LC-ωPBE-D3(BJ)": 151.2, "CCSD(T)": 156.6, "ωB97M-V in C-PCM": 143.1}}, "net_reaction": {"about": "That bond's reaction with the neutral reagent, between separate molecules in the continuum with no explicit water, each at 1 mol/L but for water, which is pure. Against eight measured equilibria, ωB97M-V's net reactions are 28 kJ/mol (109%) too favourable for the four in which HF replaces a borate's OH, and 6 (47%) off on average for the rest.", "smiles": "O + O[Si](O)(O)C[SiH3] >> C[SiH3] + O[Si](O)(O)O", "free_energy_at_25_C_kJ_per_mol": {"ωB97M-V": -95.7, "PBE0-D3(BJ)": -90.2, "r²SCAN-D4": -100.4, "LC-ωPBE-D3(BJ)": -89.5, "CCSD(T)": -96.1, "ωB97M-V in C-PCM": -101.7}, "energy_without_thermal_terms_by_ωB97M-V_kJ_per_mol": -82.9}, "other_saddles_or_held_points": {"about": "These are the structures' own B3LYP-D4 energies, with no thermal terms, above the reactants' complex. None is on the paths above.", "list": [{"between": ["intermediate 1", "an intermediate with the bond broken and nothing in its place"], "is_a_saddle": true, "energy_kJ_per_mol": 133.0, "changing_bonds_ang": ["Si–C 3.04", "O–H 1.26", "O–H 1.16"]}]}, "starts_in_the_search": 9900, "series": ["Si–CH₂SiH₃, with OH or F on the centre, in which what changes is the number of F groups on the centre", "Si(OH)₃ bound to a bridging C, in which what changes is the group that leaves", "Si(OH)–CH₂SiH₃, with OH or CH₂SiH₃ on the centre, in which what changes is the number of CH₂SiH₃ groups on the centre", "Si(OH)₃ bound to SiH₃ through a bridge, in which what changes is the bridge", "Si(OH)₃–CH₂SiH₃ with each etchant"], "structures_ang": {"the separate cluster": ["O -1.089 -1.054 -1.231", "Si 0.405 -0.538 -0.759", "O 1.176 -1.625 0.206", "O 1.382 -0.367 -2.080", "C 0.154 1.007 0.211", "Si -0.851 0.900 1.792", "H -1.162 -1.797 -1.848", "H 1.518 -2.446 -0.178", "H 1.048 0.132 -2.840", "H -0.332 1.747 -0.449", "H 1.149 1.413 0.467", "H -0.219 -0.029 2.763", "H -0.950 2.239 2.430", "H -2.228 0.418 1.516"], "the reactants' complex": ["O 1.059 -0.068 -2.140", "Si 0.139 -0.086 -0.783", "O -0.097 -1.645 -0.257", "O 0.941 0.542 0.519", "C -1.426 0.796 -1.172", "Si -1.295 2.545 -1.846", "O 0.188 -2.571 2.152", "O 1.560 -0.667 2.881", "H 1.932 -0.491 -2.138", "H -0.485 -2.287 -0.874", "H 1.178 1.483 0.514", "H -2.033 0.824 -0.249", "H -1.990 0.194 -1.907", "H -0.711 2.538 -3.211", "H -0.429 3.378 -0.971", "H -2.639 3.174 -1.911", "H 0.807 -1.777 2.563", "H 0.000 -2.270 1.200", "H -0.661 -2.590 2.631", "H 2.504 -0.887 2.946", "H 1.457 -0.135 2.052"], "saddle 1": ["O -1.624 -1.354 0.100", "Si -0.170 -1.403 0.803", "O 0.311 -2.949 0.969", "O -0.242 -0.728 2.283", "C 1.150 -0.518 -0.275", "Si 2.112 0.814 -1.297", "O -2.743 1.091 -0.399", "O -0.245 1.690 0.235", "H -2.095 -0.509 -0.097", "H 0.413 -3.524 0.195", "H 0.544 -0.690 2.850", "H 1.018 -1.203 -1.137", "H 2.018 -0.847 0.327", "H 2.612 1.857 -0.380", "H 3.233 0.077 -1.918", "H 1.213 1.373 -2.327", "H -1.218 1.602 0.010", "H -3.028 1.293 -1.306", "H -3.468 1.385 0.177", "H -0.182 1.948 1.171", "H 0.395 0.596 0.015"], "intermediate 1": ["O -2.512 -1.182 -1.115", "Si -1.304 -0.714 -0.165", "O -1.781 0.545 0.694", "O -0.514 -1.895 0.560", "C 0.111 0.091 -1.507", "Si 1.417 0.821 -2.749", "O -0.240 1.266 2.727", "O 1.005 -1.233 2.558", "H -2.452 -1.976 -1.670", "H -1.232 0.872 1.466", "H 0.703 -0.312 2.734", "H -0.728 0.753 -1.776", "H 0.666 0.302 -0.578", "H 2.664 0.055 -2.552", "H 0.864 0.641 -4.106", "H 1.582 2.246 -2.402", "H 0.115 -0.940 -1.895", "H 0.292 2.063 2.566", "H -0.720 1.443 3.554", "H 0.120 -1.690 1.329", "H 1.945 -1.157 2.329"], "held point 1": ["O -2.997 0.147 -1.967", "Si -2.182 -0.365 -0.714", "O -2.182 0.647 0.485", "O -1.497 -1.765 -0.694", "C 1.126 0.643 -0.950", "Si 2.718 1.614 -1.119", "O -0.697 0.023 2.484", "O -0.129 -2.429 1.256", "H -3.116 -0.364 -2.787", "H -1.624 0.454 1.325", "H -0.884 -2.091 0.135", "H 0.329 1.136 -1.533", "H 1.255 -0.385 -1.324", "H 3.808 0.976 -0.334", "H 2.543 3.004 -0.621", "H 3.151 1.683 -2.540", "H 0.822 0.598 0.108", "H -1.136 0.016 3.352", "H 0.057 0.630 2.577", "H 0.808 -2.532 1.019", "H -0.172 -1.638 1.843"], "intermediate 2": ["O -3.189 0.651 1.013", "Si -1.755 0.466 0.327", "O -1.754 -0.773 -0.668", "O -0.917 1.773 0.004", "C 1.610 -0.856 0.898", "Si 0.490 -0.371 2.278", "O 0.879 1.685 -1.819", "O 0.244 -0.984 -2.355", "H -3.391 1.398 1.601", "H -0.171 1.784 -0.705", "H -1.006 -0.911 -1.330", "H 1.713 -0.045 0.163", "H 2.605 -1.071 1.325", "H 0.716 0.951 2.891", "H -0.954 -0.171 1.658", "H 0.147 -1.424 3.253", "H 1.242 -1.764 0.396", "H 0.904 -1.645 -2.086", "H 1.777 1.777 -1.461", "H 0.812 0.749 -2.117", "H -0.002 -1.219 -3.265"], "held point 2": ["O -2.299 -0.429 1.024", "Si -0.917 -0.042 0.311", "O -0.486 1.478 0.568", "O 0.262 -1.081 0.157", "C 0.647 0.795 -2.874", "Si -0.899 -0.197 -2.744", "O 0.349 -0.055 3.433", "O 2.207 -1.110 1.774", "H -2.657 -1.333 1.023", "H -1.114 2.161 0.854", "H 1.703 -0.692 2.518", "H 0.453 1.849 -2.624", "H 1.003 0.741 -3.918", "H -1.458 0.004 -1.261", "H -2.085 0.329 -3.446", "H -0.777 -1.664 -2.807", "H 1.432 0.396 -2.215", "H 0.211 -0.463 4.302", "H 0.406 0.897 3.615", "H 1.105 -1.101 0.760", "H 2.915 -0.485 1.550"], "the products' complex": ["O 1.596 -2.777 -1.749", "Si 0.718 -1.480 -1.313", "O -0.706 -1.761 -2.043", "O 0.543 -1.346 0.333", "C -0.987 2.199 0.324", "Si -2.241 0.918 0.850", "O 1.621 0.242 1.925", "O 1.416 -0.048 -1.639", "H 2.528 -2.834 -1.491", "H -1.450 -1.157 -1.896", "H 1.171 -0.418 1.231", "H -1.389 2.824 -0.490", "H -0.725 2.857 1.168", "H -2.538 -0.023 -0.265", "H -3.523 1.561 1.249", "H -1.755 0.120 2.005", "H 0.067 -2.034 0.827", "H -0.067 1.715 -0.039", "H 1.437 1.164 1.654", "H 1.695 0.159 -2.544", "H 2.590 0.118 1.902"], "saddle 2": ["O 0.203 -1.813 -0.623", "Si -0.277 -0.371 -0.073", "O -1.870 -0.126 0.091", "O 0.768 0.284 0.944", "C 0.023 0.886 -1.694", "Si 0.368 2.109 -3.172", "O -1.125 -1.796 2.149", "O 1.022 -0.558 3.448", "H -0.404 -2.373 -1.133", "H -2.246 -0.602 0.855", "H 0.898 0.121 4.130", "H 1.059 0.521 -1.616", "H -0.328 1.659 -0.991", "H 1.370 3.079 -2.691", "H -0.920 2.751 -3.496", "H 0.878 1.286 -4.286", "H -0.723 0.262 -2.210", "H -1.007 -2.747 2.005", "H -0.442 -1.547 2.805", "H 0.896 -0.024 1.886", "H 1.857 -1.002 3.671"]}, "run_times": ["search by a learned potential (OrbMol-v2) plus a model of solvation, 2 runs (14 to 21 atoms): 36 to 1,509 s each on 16 vCPUs (AMD EPYC).", "convergence of saddles, with the descents to their ends, by B3LYP-D4 in C-PCM water, in PySCF, 6 runs (21 atoms): 329 to 622 s each on 8 vCPUs (AMD EPYC, Intel Xeon).", "relaxation of the lowest candidates by B3LYP-D4 in C-PCM water, in PySCF, 4 runs (21 atoms): 195 to 317 s each on 8 vCPUs (AMD EPYC).", "vibrations by B3LYP-D4 in C-PCM water, in PySCF, 8 runs (21 atoms): 292 to 483 s each on 16 vCPUs (AMD EPYC, Intel Xeon).", "relaxation of the lowest candidates by B3LYP-D4 in C-PCM water, in PySCF, 5 runs (3 to 14 atoms): 15 to 429 s each on 4 vCPUs (AMD EPYC, Intel Xeon).", "vibrations by B3LYP-D4 in C-PCM water, in PySCF, 5 runs (3 to 14 atoms): 7 to 440 s each on 4 vCPUs (AMD EPYC, Intel Xeon).", "search by a learned potential (OrbMol-v2) plus a model of solvation, 4 runs (3 to 9 atoms): 10 to 208 s each on 4 vCPUs (AMD EPYC, Intel Xeon).", "def2-TZVPD single points in PySCF, in four functionals in SMD water, and in ωB97M-V also in C-PCM and a vacuum, 13 runs (3 to 21 atoms): 18 to 608 s each on 4 vCPUs (AMD EPYC, Intel Xeon)."]}